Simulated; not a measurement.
{"formula": "ScZn2Al", "space_group": "Amm2", "property": "plasma frequency and Fermi velocity", "method": {"name": "r²SCAN", "program": "The DFT code and BoltzTraP2 26.3.1", "known_error": "In our tests on 28 metals, its plasma frequencies missed the measured ones by 13% in the median and were mostly too high, most of all in the magnets Fe and FeSn, at 1.7 and 2.6 times the measured."}, "notes": ["BoltzTraP2 interpolated the bands from 660 irreducible k-points. The sums over the Fermi surface are at 300 K, without spin–orbit coupling. The plasma frequency is Drude's, unscreened. All electrons are taken to have one mean free path λ, which isn't calculated. Correlations that make electrons heavier are left out."], "values": {"plasma_frequency_eV": 4.78, "rms_fermi_velocity_1e5_m_per_s": 5.31, "resistivity_times_mean_free_path_1e-16_ohm_m2": 12.8, "lowest_plasma_frequency_eV": 4.65, "highest_plasma_frequency_eV": 4.86, "resistivity_times_mean_free_path_along_best_axis_1e-16_ohm_m2": 11.6, "resistivity_times_mean_free_path_along_worst_axis_1e-16_ohm_m2": 14.3}, "structure": {"cell": {"a": 4.425, "b": 5.864, "c": 10.119}, "sites": [["Sc", "2a", 0, 0, 0], ["Sc", "2b", 0.5, 0, 0.3382], ["Zn", "2a", 0, 0, 0.5065], ["Zn", "2b", 0.5, 0, 0.8301], ["Zn", "4d", 0, 0.2424, 0.7487], ["Al", "4e", 0.5, 0.2394, 0.5926]], "relaxed_in": "r²SCAN", "starting_structure": "a calculated one from the Open Quantum Materials Database"}, "ground_state": {"method": "r²SCAN", "program": "dft", "energy_above_hull_meV_per_atom": 48, "magnetic_order": "none"}, "notes_on_the_results": {"notes": ["The plasma frequency is 4.86 eV along a, 4.83 along b and 4.65 along c, with a root mean square of 4.78. On their own k-mesh, these sums have 0.51 states per eV and atom at the Fermi level.", "The resistivity times λ is 11.6 × 10⁻¹⁶ Ω m² along a, 12.7 along b and 14.3 along c, with a harmonic mean of 12.8."]}, "run_times": {"this_property": ["r²SCAN single point with band energies (8 atoms, 336 k-points, bands at 105 k-points): 22 s on 4 vCPUs (Intel Xeon).", "r²SCAN single point with band energies, 4 runs (8 atoms, 336 k-points): from 11 s (bands at 320 k-points) to 19 s (bands at 266 k-points) on 16 vCPUs, summing to 56 s.", "BoltzTraP2, band interpolation and Boltzmann transport, 3 runs (8 atoms, 4 bands): from 8 s (105 irreducible k-points) to 8 s (660 irreducible k-points) on 4 vCPUs (Intel Xeon), summing to 24 s.", "Together these used 18 vCPU-minutes."]}}